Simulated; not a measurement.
{"formula": "YPS4", "space_group": "I4_1/acd", "property": "point defect", "of": {"defect": "interstitial Li"}, "method": {"name": "r²SCAN supercell at one k-point, searched from several starting structures in PBEsol, corrected for its size, and set against HSE06's band edges", "program": "VASP 6.6.1, with our DFT code for the band edges and the permittivity, and pydefect 0.10.1 for the correction"}, "notes": ["Charges from +1 to −1 were calculated, in a supercell of 48 atoms whose images lie 10.7 Å apart. There, at one mean-value k-point, away from Γ, VASP relaxed seven defect structures with PBEsol, and then, with r²SCAN, the best at each charge that the defect held. A relaxation stops, often at its first step in the second functional, once it is predicted to gain under 4 meV more in the first or 8 meV in the second, and that gain is counted. One that runs out of steps may have up to 50 meV left. The size correction (after Kumagai and Oba) uses a static permittivity of 10.3 to 11.8 by axis.", "Only its likeliest places were calculated, so a lower one may have been missed. Only the nearest neighbours are listed, so longer bonds may be left out. HSE06 often makes so wide a gap too narrow, by a few tenths of an eV or, in the widest, by over 2 eV, so levels may lie further from one edge or both than is given, and one just inside the true gap may be missed. The edges' error also passes into the formation energies of charged states, and of those with a shallow or localised carrier.", "The remaining notes are on the crystal's structure and ground state.", "The gap in r²SCAN is typically 20 to 30% too narrow, by our tests."], "caution": "Some of these results are doubtful; see the notes after them.", "values": {"host_band_gap_eV": 3.21, "stable_charges": [1], "further_charges_may_be_stable": true, "transition_levels": [], "formation_energy_with_fermi_level_at_valence_band_top_eV": {"+1": -1.09}, "formation_energy_with_fermi_level_in_mid_gap_eV": 0.51, "growth_for_these_energies": {"favours_the_defect": "most", "chemical_potentials_from_elements_at_0_K_eV": {"Li": -2.29}, "in_equilibrium_with": ["solid Y₂S₃ (structure by analogy)", "solid Li₄P₂S₆", "solid LiYP₂S₆ (structure by analogy)"]}}, "structure": {"origin_choice": 2, "cell": {"a": 10.74, "c": 19.095}, "sites": [["Y", "8a", 0, 0.25, 0.375], ["Y", "8b", 0, 0.25, 0.125], ["P", "16e", 0.0377, 0, 0.25], ["S", "32g", 0.0661, 0.0043, 0.8391], ["S", "32g", 0.0882, 0.1133, 0.0034]], "relaxed_in": "r²SCAN", "starting_structure": "a measured one from the Crystallography Open Database"}, "ground_state": {"method": "r²SCAN", "program": "our DFT code", "energy_above_hull_meV_per_atom": 0, "magnetic_order": "none"}, "notes_on_the_results": {"notes": ["Aligned by the mean electrostatic potential, HSE06's valence-band top lies 0.41 eV below r²SCAN's, and its conduction-band bottom 0.23 eV above r²SCAN's, whose gap is 2.57 eV with the supercell's settings. Unless it is said below, a deep level stays put while those edges move, so its depth changes by that edge's shift.", "At a charge of +1, it has 4 S at 2.38 Å and 2 P at 2.82 to 2.85 Å. At a charge of −1, it has 5 S at 2.48 to 2.86 Å and 1 P at 2.87 Å, and 2 S atoms have moved 0.6 to 0.7 Å towards it.", "From its element at 0 K, whatever else that would form, it costs 2.30 eV less.", "At a charge of −1 the defect has more electrons than its kind usually holds. The extra electrons may be trapped on the host's atoms beside it, and no run shows whether they would be lower if trapped far away.", "These further numbers aren't settled. A state at a charge of 0 isn't counted, since a carrier might trap itself more deeply. If it is counted, then by r²SCAN's own states, at +1, 0 and −1, the metastable (+1/0) lies 0.14 eV below the conduction-band bottom. A carrier in a wide orbital is counted from its band edge there, and moves with it from r²SCAN to HSE06. The energy of an electron in a wide orbital depends on the cell. At its one k-point, the perfect crystal's lowest empty level lies 0.11 eV above the conduction-band bottom. At a charge of 0 the search for a trapped electron found one that is bound by 0.68 eV, but only 24% of it lies on its leading atom. The distortion that traps the electron costs 1.19 eV, so that its light would peak at 1.35 eV.", "A charge more negative than 0 would be unusual for this defect, and isn't counted. Whether a charge more negative than +1 is stable isn't known, since that turns on an energy that this method can't give.", "These numbers aren't settled, and are only for information. With the Fermi level at the valence-band top, the formation energy came out at 4.31 eV at a charge of −1. Counted from the valence-band top, the runs put the level (+1/−1) at 2.70 eV.", "With the Fermi level less than 1.09 eV above the valence-band top its energy is below zero, so it would form until it had pushed the Fermi level back.", "The remaining notes are on the crystal's structure and ground state.", "Only estimates put some other structures of this formula higher, so one may still be lower. They rest on stored DFT results in our DFT code's r²SCAN+rVV10, shifted by a fit to the scale of our DFT code's r²SCAN. Only the shift depends on structures that a learned potential relaxed."], "on_the_method": {"known_error": "This sort of defect wasn't checked systematically, but donors' levels deeper than 0.1 eV were 0.4 eV from measured ones on average, and anion vacancies' 0.6 eV; formation energies were 0.5 eV off for Schottky and Frenkel pairs, nearly all in halides, and a like calculation of neutral oxygen vacancies was 0.8 eV off."}}, "run_times": {"this_property": ["Our DFT code, r²SCAN single point (48 atoms, 16 k-points): 24 s on 4 vCPUs (Intel Xeon).", "Our DFT code, HSE06 single point with band energies (48 atoms, 2×2×2 k-mesh, bands at 2 k-points): 3.5 min on 32 vCPUs (Intel Xeon).", "Our DFT code, r²SCAN single point with band energies (48 atoms, 16 k-points, bands at 4 k-points): 15 s on 16 vCPUs (Intel Xeon).", "Our DFT code, r²SCAN DFPT Γ-point phonons, permittivity and Born charges with their ground state (48 atoms, 16 k-points, further k-points of its own for the field's response): 2.5 min on 16 vCPUs (AMD EPYC).", "pydefect, finite-size charge corrections, 14 runs: 2 to 3 s each on 4 vCPUs (AMD EPYC), summing to 36 s.", "Its runs, timed or not, include those on the perfect crystal, and any on an element, but not those behind its hull of competing phases."]}}